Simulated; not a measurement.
{"subject": "A step of wet etching: the W–O bond of WO₂(OH)–OWO₂OH, attacked in water by HF₂⁻ with NH₄⁺, with 3 further water molecules", "context": "The cluster is a free molecule that stands for one site of WO₃, as on the metal in an oxidising bath, with no lattice to hold it. A metal starts with at most four neighbours here, fewer than it has in many solids, and so may react far more easily than its film. Its levels include its uptake of water, which is taken to be fast, so they aren't like for like with a nonmetal's. It can take up only the case's own few waters, which it shares with any second metal, so it may still have too few. The etchant is met in buffered HF. Clusters and etchants are crossed systematically, so this needn't be a workable etch, and one step's rate isn't a film's etch rate.", "cluster_smiles": "[O]=[W](=[O])([OH])[O:2][W:1](=[O])(=[O])[OH]", "etchant_smiles": "[F-:3].F.[NH4+]", "numbered_atoms": "1 is the centre, 2 leaves it, and 3 or an atom like it attacks. Protons on N, O, S and halogens are free to move, so the names are of the starting forms.", "total_charge": 0, "method": {"search": "A learned potential (OrbMol-v2), with a correction for the solvent that we fitted to DFT, searched at random for the complexes, intermediates and saddles, with protons passing directly or by way of the other molecules. It kept only paths on which the named etchant breaks the named bond, though a water may bind the centre too, and which leave the cluster's other bonds whole. So an attack by another of the molecules, on another bond or on a capping group may be faster. It also left out structures with a further bridge to a metal, which can be much lower. Most of that search ran on a quicker network that we taught to copy the potential, which then refined the lowest. A second search tried more of the waters on each metal, and other ways of sharing them and their protons, at the minima and saddles of the likelier paths, and a third did so again at those that then seemed to decide the barrier. DFT converged those that seemed clearly lower, and ωB97M-V chose among them. B3LYP-D4 binds each of a metal's ligands about 10 kJ/mol more weakly than ωB97M-V. That, and its liking for H₃O⁺, were then allowed for in choosing those forms, the paths and the side wells. All structures are closed shells, so no path by way of radicals, or of the solid's own electrons and holes, was searched.", "structures_and_vibrations": "B3LYP-D4 in PySCF, in a C-PCM continuum of water with SMD's radii (but at least 2 Å for metals), then converged the lowest candidates, followed each saddle downhill to both its ends by relaxations in short steps, and gave the vibrations, by differences of its forces. Its basis is def2-SVP on H to F, and def2-TZVP on heavier atoms without the main groups' f functions, with diffuse functions on N, chalcogens and halogens. Every structure, vibration and energy here is from DFT or beyond. ", "energies": "Final energies are single points by PySCF, in the def2-TZVPD basis with density fitting, in SMD's continuum of water at 25 °C, with SMD18's radii for Br and I and at least 2 Å for each metal. Elements past Kr have def2's scalar-relativistic core potentials, and there is no other relativity, no spin–orbit coupling and no counterpoise correction. The second continuum is C-PCM, with 1.2 times the van der Waals radii (1.32 Å for H, and at least 2.4 Å for metals) and no surface tensions. The values in a vacuum are on the same structures. There most ions with two or more negative charges don't bind their last electrons, which only the basis holds in. CCSD(T) is a composite estimate of its basis limit in a vacuum, with ωB97M-V's solvation energy added: Hartree–Fock in quadruple zeta, MP2's correlation extrapolated from triple and quadruple zeta (both by PySCF), and Psi4's DLPNO-CCSD(T) less its local MP2 in triple zeta, with its normal cut-offs, but for a tight one on pairs and looser ones on triples. The bases are jun-cc-pV(n+d)Z for H, B to F and Al to Cl, cc-pwCVnZ for the d block, and aug-cc-pwCVnZ less its highest diffuse shell for the heavier p block, with core potentials from Cu on. The d block's outer cores and the heavier p block's d shells are correlated, and other cores are frozen. On 14 small reactions of ours, the local approximation was 0.014 eV (0.6% of their mean size) from canonical CCSD(T) on average, and at most 0.04 eV (3%), and bound every complex a little too weakly.", "charges_and_bond_orders": "Charges, Wiberg's bond orders (both in intrinsic atomic orbitals) and frontier levels are ωB97M-V's in SMD. Atoms are numbered by their lines in that point's own structure, and angles are in degrees.", "free_energies": "A free energy adds to each method's energy the zero-point and thermal terms of a rigid rotor and harmonic oscillator, with Grimme's free-rotor entropy for soft modes, at 1 mol/L. Each state is the lowest arrangement that was found for it, with no symmetry number or entropy of conformers, so values are for one bond. Changes of conformer and of hydrogen bonds, the moves of protons away from an intermediate's centre or within the reactants' and products' complexes, and a metal's uptake of water are all taken to be fast.", "barriers_and_rates": "The barrier is the largest rise in free energy along the path, from the separate reactants, their complex, or any intermediate that is reached before that rise's top. B3LYP-D4, with estimated thermal terms, judges which minima off the path are so reached. But where such a minimum seemed deep enough to raise the barrier, and its way in lay within about 30 kJ/mol of that top, ωB97M-V at 25 °C settles it for all methods. Every method's barrier is along the path that is lowest by ωB97M-V, which needn't be its own lowest. Rates are Eyring's, with no tunnelling or recrossing. The continuum is that of pure water at 25 °C at every temperature, which is a rough stand-in for a hot or concentrated bath, and its own entropy is counted in the energy. Bringing molecules together costs a gas's entropy here, so a barrier from the separate reactants probably grows too fast with temperature, by roughly 15 kJ/mol in 100 K, and these rates give no reliable activation energy."}, "known_errors": "These calculations missed their check against measurements, in every method. On 31 measured rates of molecules in water, ωB97M-V's barriers are 13 kJ/mol (17%) off on average, which is over a hundredfold in rate. It orders 49 of 53 clearly different pairs of molecules' rates rightly, but its differences are about as far off as the measured ones are large. Against 19 etch rates of Si, Ge and their compounds, each taken as one site's barrier, it's 27 kJ/mol (30%) off, and orders only 16 of 21 clear pairs rightly, so it doesn't predict selectivities. Its 22 activation energies are 30 kJ/mol (51%) too low on average. No molecule tested an oxidation, fluoride's attack on Si, or any bond of Si or Ge but Si–O, and nothing tested HfO₂, ZrO₂, a low-k film or any III–V compound but AlN. For metals, ωB97M-V's barriers are 15 kJ/mol (29%) too low on average for eight exchanges on dissolved Al and Ga. Against nine etch rates of metals' oxides they are 44 (54%) too low, and order only 8 of 14 clear pairs rightly. In our own tests, three new searches in place of the one, with an earlier and less thorough way of following them up, moved 102 barriers by 4 kJ/mol (6%) on average, 13 of them by over 10, and by at most 26. Converging and vibrating the structures again in a triple-zeta basis on every atom moved 21 smaller cases' barriers by 1.2 kJ/mol (1.4%) on average, and by at most 4. The forces leave out the grid's response. Adding it, on a finer grid, moved 34 structures' free energies by 0.3 kJ/mol on average (0.4% of a typical barrier), and by at most 3.", "separate_reactants": {"about": "The zero of every level is the cluster alone at 1 mol/L, and the etchant together with its waters at 1 mol/L, each in the continuum. That leaves out the coming together of HF₂⁻ and NH₄⁺ from a dilute bath, whose free energy is +11 kJ/mol by ωB97M-V at 1 mol/L, from three waters round each. Its metal has taken up no more water there, so the other levels include any that it then binds.", "cluster": {"centre": "W6", "centre's_charge": 2.16, "centre's_neighbours": [{"atoms": "W6–O5", "group": "O(W), which leaves", "length_ang": 1.892, "bond_order": 0.8, "charge": -0.81, "hydrogen_bonds_accepted": 0}, {"atoms": "W6–O7", "group": "OH", "length_ang": 1.877, "bond_order": 0.91, "charge": -0.78, "hydrogen_bonds_accepted": 0, "angle_from_the_leaving_atom": 113}, {"atoms": "W6–O8", "group": "O", "length_ang": 1.726, "bond_order": 1.68, "charge": -0.71, "hydrogen_bonds_accepted": 0, "angle_from_the_leaving_atom": 110}, {"atoms": "W6–O9", "group": "O", "length_ang": 1.725, "bond_order": 1.69, "charge": -0.71, "hydrogen_bonds_accepted": 0, "angle_from_the_leaving_atom": 109}], "highest_filled_eV": -11.31, "lowest_empty_eV": 0.129, "imaginary_modes_counted_as_real_per_cm": ["20i"]}, "etchant_with_its_waters": {"molecules": "HF₂⁻ + NH₄⁺ + 3 H₂O", "highest_filled_eV": -11.541}}, "mechanism": "binding first: the metal takes a new group, beside its waters or in place of one, and the bond breaks afterwards", "lowest_path_found": [{"point": "the reactants' complex", "molecules": "W₂H₆O₉ + HF₂⁻ + NH₄⁺ + H₂O", "free_energy_at_25_C_kJ_per_mol": {"ωB97M-V": -37.7, "PBE0-D3(BJ)": -35.9, "r²SCAN-D4": -46.1, "LC-ωPBE-D3(BJ)": -41.2, "ωB97M-V in C-PCM": -64.6}, "energy_without_thermal_terms_by_ωB97M-V_kJ_per_mol": -116.8, "centre": "W6", "centre's_charge": 2.07, "centre's_neighbours": [{"atoms": "W6–O5", "group": "O(W), which leaves", "length_ang": 1.979, "bond_order": 0.6, "charge": -0.81, "hydrogen_bonds_accepted": 0}, {"atoms": "W6–O7", "group": "O", "length_ang": 1.731, "bond_order": 1.71, "charge": -0.69, "hydrogen_bonds_accepted": 0, "angle_from_the_leaving_atom": 99}, {"atoms": "W6–O8", "group": "O", "length_ang": 1.745, "bond_order": 1.59, "charge": -0.72, "hydrogen_bonds_accepted": 1, "angle_from_the_leaving_atom": 96}, {"atoms": "W6–O9", "group": "OH", "length_ang": 1.927, "bond_order": 0.8, "charge": -0.82, "hydrogen_bonds_accepted": 0, "angle_from_the_leaving_atom": 154}, {"atoms": "W6–O13", "group": "OH₂", "length_ang": 2.294, "bond_order": 0.24, "charge": -0.76, "hydrogen_bonds_accepted": 0, "angle_from_the_leaving_atom": 81}, {"atoms": "W6–O14", "group": "OH₂", "length_ang": 2.317, "bond_order": 0.23, "charge": -0.74, "hydrogen_bonds_accepted": 0, "angle_from_the_leaving_atom": 77}]}, {"point": "saddle 1", "what": "Between the two ends of its descents, W6–F11 forms and H18 moves from F11 to F10.", "unstable_mode_per_cm": "79i", "that_mode_mostly_changes": ["W6–F11"], "free_energy_at_25_C_kJ_per_mol": {"ωB97M-V": -38.6, "PBE0-D3(BJ)": -22.0, "r²SCAN-D4": -44.8, "LC-ωPBE-D3(BJ)": -38.6, "ωB97M-V in C-PCM": -76.3}, "energy_without_thermal_terms_by_ωB97M-V_kJ_per_mol": -122.3, "note": "By ωB97M-V, with the thermal terms, it lies under a neighbouring minimum, and so is no barrier from that side.", "centre": "W6", "centre's_charge": 2.08, "centre's_neighbours": [{"atoms": "W6–O5", "group": "O(W), which leaves", "length_ang": 1.883, "bond_order": 0.82, "charge": -0.83, "hydrogen_bonds_accepted": 0}, {"atoms": "W6–O7", "group": "O", "length_ang": 1.732, "bond_order": 1.68, "charge": -0.72, "hydrogen_bonds_accepted": 0, "angle_from_the_leaving_atom": 101}, {"atoms": "W6–O8", "group": "O", "length_ang": 1.734, "bond_order": 1.64, "charge": -0.74, "hydrogen_bonds_accepted": 0, "angle_from_the_leaving_atom": 107}, {"atoms": "W6–O9", "group": "OH", "length_ang": 1.928, "bond_order": 0.78, "charge": -0.84, "hydrogen_bonds_accepted": 0, "angle_from_the_leaving_atom": 135}, {"atoms": "W6–F11", "group": "FH", "length_ang": 2.899, "bond_order": 0.05, "charge": -0.57, "hydrogen_bonds_accepted": 1, "angle_from_the_leaving_atom": 70}, {"atoms": "W6–O14", "group": "OH₂", "length_ang": 2.389, "bond_order": 0.19, "charge": -0.72, "hydrogen_bonds_accepted": 1, "angle_from_the_leaving_atom": 75}], "other_changing_bonds": [{"atoms": "F10–H18", "length_ang": 1.193, "bond_order": 0.37}, {"atoms": "F11–H18", "length_ang": 1.102, "bond_order": 0.45}]}, {"point": "intermediate 1", "what": "an intermediate with the bond whole, and a new group other than water on the metal", "molecules": "W₂H₉O₁₀F + F⁻ + NH₄⁺", "free_energy_at_25_C_kJ_per_mol": {"ωB97M-V": -72.9, "PBE0-D3(BJ)": -55.5, "r²SCAN-D4": -80.5, "LC-ωPBE-D3(BJ)": -76.1, "ωB97M-V in C-PCM": -117.7}, "energy_without_thermal_terms_by_ωB97M-V_kJ_per_mol": -169.1, "centre": "W6", "centre's_charge": 2.1, "centre's_neighbours": [{"atoms": "W6–O5", "group": "O(W), which leaves", "length_ang": 1.879, "bond_order": 0.86, "charge": -0.82, "hydrogen_bonds_accepted": 0}, {"atoms": "W6–O7", "group": "O", "length_ang": 1.75, "bond_order": 1.57, "charge": -0.73, "hydrogen_bonds_accepted": 1, "angle_from_the_leaving_atom": 101}, {"atoms": "W6–O8", "group": "O", "length_ang": 1.735, "bond_order": 1.67, "charge": -0.71, "hydrogen_bonds_accepted": 0, "angle_from_the_leaving_atom": 101}, {"atoms": "W6–O9", "group": "OH₂", "length_ang": 2.334, "bond_order": 0.22, "charge": -0.74, "hydrogen_bonds_accepted": 0, "angle_from_the_leaving_atom": 80}, {"atoms": "W6–F10", "group": "F", "length_ang": 1.942, "bond_order": 0.57, "charge": -0.58, "hydrogen_bonds_accepted": 0, "angle_from_the_leaving_atom": 151}, {"atoms": "W6–O15", "group": "OH₂", "length_ang": 2.263, "bond_order": 0.26, "charge": -0.76, "hydrogen_bonds_accepted": 0, "angle_from_the_leaving_atom": 83}]}, {"point": "saddle 2", "what": "Between the two ends of its descents, W6–F11 forms and H26 moves from F11 to O14.", "unstable_mode_per_cm": "246i", "that_mode_mostly_changes": ["O14–H26", "F11–H26"], "free_energy_at_25_C_kJ_per_mol": {"ωB97M-V": -48.3, "PBE0-D3(BJ)": -34.5, "r²SCAN-D4": -66.4, "LC-ωPBE-D3(BJ)": -51.4, "ωB97M-V in C-PCM": -96.1}, "energy_without_thermal_terms_by_ωB97M-V_kJ_per_mol": -125.3, "centre": "W6", "centre's_charge": 2.13, "centre's_neighbours": [{"atoms": "W6–O5", "group": "O(W), which leaves", "length_ang": 1.934, "bond_order": 0.72, "charge": -0.81, "hydrogen_bonds_accepted": 0}, {"atoms": "W6–O7", "group": "O", "length_ang": 1.738, "bond_order": 1.62, "charge": -0.71, "hydrogen_bonds_accepted": 1, "angle_from_the_leaving_atom": 98}, {"atoms": "W6–O8", "group": "O", "length_ang": 1.771, "bond_order": 1.46, "charge": -0.79, "hydrogen_bonds_accepted": 1, "angle_from_the_leaving_atom": 94}, {"atoms": "W6–O9", "group": "OH", "length_ang": 2.018, "bond_order": 0.59, "charge": -0.88, "hydrogen_bonds_accepted": 1, "angle_from_the_leaving_atom": 86}, {"atoms": "W6–F10", "group": "F", "length_ang": 1.95, "bond_order": 0.57, "charge": -0.59, "hydrogen_bonds_accepted": 0, "angle_from_the_leaving_atom": 160}, {"atoms": "W6–F11", "group": "FH", "length_ang": 2.415, "bond_order": 0.15, "charge": -0.58, "hydrogen_bonds_accepted": 0, "angle_from_the_leaving_atom": 80}], "other_changing_bonds": [{"atoms": "F11–H26", "length_ang": 1.115, "bond_order": 0.43}, {"atoms": "O14–H26", "length_ang": 1.241, "bond_order": 0.39}]}, {"point": "intermediate 2", "what": "an intermediate with the bond whole, and a new group other than water on the metal", "molecules": "W₂H₇O₉F₂⁻ + NH₄⁺ + H₂O", "free_energy_at_25_C_kJ_per_mol": {"ωB97M-V": -106.6, "PBE0-D3(BJ)": -83.1, "r²SCAN-D4": -110.1, "LC-ωPBE-D3(BJ)": -105.7, "ωB97M-V in C-PCM": -154.7}, "energy_without_thermal_terms_by_ωB97M-V_kJ_per_mol": -199.2, "centre": "W6", "centre's_charge": 2.13, "centre's_neighbours": [{"atoms": "W6–O5", "group": "O(W), which leaves", "length_ang": 1.897, "bond_order": 0.81, "charge": -0.82, "hydrogen_bonds_accepted": 0}, {"atoms": "W6–O7", "group": "O", "length_ang": 1.753, "bond_order": 1.56, "charge": -0.77, "hydrogen_bonds_accepted": 1, "angle_from_the_leaving_atom": 96}, {"atoms": "W6–O8", "group": "O", "length_ang": 1.745, "bond_order": 1.59, "charge": -0.73, "hydrogen_bonds_accepted": 1, "angle_from_the_leaving_atom": 99}, {"atoms": "W6–O9", "group": "OH₂", "length_ang": 2.36, "bond_order": 0.21, "charge": -0.74, "hydrogen_bonds_accepted": 0, "angle_from_the_leaving_atom": 81}, {"atoms": "W6–F10", "group": "F", "length_ang": 1.939, "bond_order": 0.58, "charge": -0.57, "hydrogen_bonds_accepted": 0, "angle_from_the_leaving_atom": 156}, {"atoms": "W6–F11", "group": "F", "length_ang": 2.071, "bond_order": 0.37, "charge": -0.64, "hydrogen_bonds_accepted": 1, "angle_from_the_leaving_atom": 83}]}, {"point": "saddle 3", "what": "Between the two ends of its descents, W6–O5 breaks.", "unstable_mode_per_cm": "24i", "that_mode_mostly_changes": ["O5–W6"], "free_energy_at_25_C_kJ_per_mol": {"ωB97M-V": -51.4, "PBE0-D3(BJ)": -33.9, "r²SCAN-D4": -56.7, "LC-ωPBE-D3(BJ)": -52.7, "ωB97M-V in C-PCM": -92.8}, "energy_without_thermal_terms_by_ωB97M-V_kJ_per_mol": -132.7, "centre": "W6", "centre's_charge": 2.17, "centre's_neighbours": [{"atoms": "W6–O5", "group": "O(W), which leaves", "length_ang": 3.337, "bond_order": 0, "charge": -0.72, "hydrogen_bonds_accepted": 1}, {"atoms": "W6–O7", "group": "O", "length_ang": 1.757, "bond_order": 1.52, "charge": -0.76, "hydrogen_bonds_accepted": 1, "angle_from_the_leaving_atom": 74}, {"atoms": "W6–O8", "group": "O", "length_ang": 1.727, "bond_order": 1.69, "charge": -0.71, "hydrogen_bonds_accepted": 0, "angle_from_the_leaving_atom": 177}, {"atoms": "W6–O9", "group": "OH", "length_ang": 1.895, "bond_order": 0.87, "charge": -0.83, "hydrogen_bonds_accepted": 0, "angle_from_the_leaving_atom": 73}, {"atoms": "W6–F10", "group": "F", "length_ang": 1.948, "bond_order": 0.57, "charge": -0.59, "hydrogen_bonds_accepted": 0, "angle_from_the_leaving_atom": 78}, {"atoms": "W6–F11", "group": "F", "length_ang": 2.021, "bond_order": 0.44, "charge": -0.63, "hydrogen_bonds_accepted": 1, "angle_from_the_leaving_atom": 81}]}, {"point": "the products' complex", "molecules": "WH₆O₆ + WH₃O₄F₂⁻ + NH₄⁺", "free_energy_at_25_C_kJ_per_mol": {"ωB97M-V": -71.3, "PBE0-D3(BJ)": -47.4, "r²SCAN-D4": -74.9, "LC-ωPBE-D3(BJ)": -72.7, "ωB97M-V in C-PCM": -116.7}, "energy_without_thermal_terms_by_ωB97M-V_kJ_per_mol": -157.4, "centre": "W6", "centre's_charge": 2.15, "centre's_neighbours": [{"atoms": "W6–O5", "group": "OH(W), which leaves", "length_ang": 6.25, "bond_order": 0, "charge": -0.84, "hydrogen_bonds_accepted": 0}, {"atoms": "W6–O7", "group": "OH", "length_ang": 1.961, "bond_order": 0.7, "charge": -0.81, "hydrogen_bonds_accepted": 1}, {"atoms": "W6–O8", "group": "O", "length_ang": 1.732, "bond_order": 1.68, "charge": -0.71, "hydrogen_bonds_accepted": 0}, {"atoms": "W6–O9", "group": "O", "length_ang": 1.766, "bond_order": 1.47, "charge": -0.75, "hydrogen_bonds_accepted": 2}, {"atoms": "W6–F10", "group": "F", "length_ang": 1.995, "bond_order": 0.48, "charge": -0.64, "hydrogen_bonds_accepted": 0}, {"atoms": "W6–F11", "group": "F", "length_ang": 1.938, "bond_order": 0.59, "charge": -0.57, "hydrogen_bonds_accepted": 0}, {"atoms": "W6–O15", "group": "OH₂", "length_ang": 2.361, "bond_order": 0.2, "charge": -0.76, "hydrogen_bonds_accepted": 0}]}], "barrier": {"at_25_C_kJ_per_mol": {"ωB97M-V": 55.2, "PBE0-D3(BJ)": 49.3, "r²SCAN-D4": 53.4, "LC-ωPBE-D3(BJ)": 53.0, "ωB97M-V in C-PCM": 61.9}, "range_over_the_methods_kJ_per_mol": 12.6, "that_range_as_percent_of_ωB97M-V's_barrier": 23, "by_ωB97M-V_it_runs": "from intermediate 2 to saddle 3", "its_parts_by_ωB97M-V_kJ_per_mol": {"energy_in_a_vacuum": 127.4, "the_continuum": -60.9, "zero_point_energy": -7.0, "thermal_enthalpy": 0.5, "minus_T_times_entropy": -4.9}, "the_same_rise_by_the_structures'_B3LYP-D4_kJ_per_mol": 51.2}, "rates": [{"celsius": 25, "barrier_by_ωB97M-V_kJ_per_mol": 55.2, "log10_of_the_rate_per_second_with_1_mol_per_L_of_etchant_with_its_parts_together": {"ωB97M-V": 3.1, "PBE0-D3(BJ)": 4.2, "r²SCAN-D4": 3.4, "LC-ωPBE-D3(BJ)": 3.5, "ωB97M-V in C-PCM": 1.9}}, {"celsius": 80, "barrier_by_ωB97M-V_kJ_per_mol": 55.0, "log10_of_the_rate_per_second_with_1_mol_per_L_of_etchant_with_its_parts_together": {"ωB97M-V": 4.7, "PBE0-D3(BJ)": 5.6, "r²SCAN-D4": 5.0, "LC-ωPBE-D3(BJ)": 5.1, "ωB97M-V in C-PCM": 3.7}}], "another_path": {"mechanism": "binding first: the metal takes a new group, beside its waters or in place of one, and the bond breaks afterwards", "points": ["the reactants' complex", "saddle 1", "intermediate 1", "saddle 2", "intermediate 2", {"point": "saddle 4", "what": "Between the two ends of its descents, H20 moves from O14 to O5 and H21 moves from O15 to O14.", "unstable_mode_per_cm": "613i", "that_mode_mostly_changes": ["O14–H20", "O5–H20"], "free_energy_at_25_C_kJ_per_mol": {"ωB97M-V": -52.9, "PBE0-D3(BJ)": -47.9, "r²SCAN-D4": -68.7, "LC-ωPBE-D3(BJ)": -55.7, "ωB97M-V in C-PCM": -83.0}, "energy_without_thermal_terms_by_ωB97M-V_kJ_per_mol": -129.5, "centre": "W6", "centre's_charge": 2.14, "centre's_neighbours": [{"atoms": "W6–O5", "group": "OH(W), which leaves", "length_ang": 2.181, "bond_order": 0.32, "charge": -0.86, "hydrogen_bonds_accepted": 0}, {"atoms": "W6–O7", "group": "O", "length_ang": 1.731, "bond_order": 1.7, "charge": -0.69, "hydrogen_bonds_accepted": 0, "angle_from_the_leaving_atom": 161}, {"atoms": "W6–O8", "group": "O", "length_ang": 1.738, "bond_order": 1.63, "charge": -0.69, "hydrogen_bonds_accepted": 1, "angle_from_the_leaving_atom": 96}, {"atoms": "W6–O9", "group": "OH₂", "length_ang": 2.274, "bond_order": 0.25, "charge": -0.75, "hydrogen_bonds_accepted": 0, "angle_from_the_leaving_atom": 77}, {"atoms": "W6–F10", "group": "F", "length_ang": 1.919, "bond_order": 0.62, "charge": -0.55, "hydrogen_bonds_accepted": 0, "angle_from_the_leaving_atom": 80}, {"atoms": "W6–F11", "group": "F", "length_ang": 1.928, "bond_order": 0.6, "charge": -0.56, "hydrogen_bonds_accepted": 0, "angle_from_the_leaving_atom": 79}], "other_changing_bonds": [{"atoms": "O5–H20", "length_ang": 1.176, "bond_order": 0.44}, {"atoms": "O14–H20", "length_ang": 1.243, "bond_order": 0.38}, {"atoms": "O15–H21", "length_ang": 1.623, "bond_order": 0.15}]}, {"point": "intermediate 3", "what": "an intermediate with the bond whole, and a new group other than water on the metal", "molecules": "W₂H₇O₉F₂⁻ + NH₄⁺ + H₂O", "free_energy_at_25_C_kJ_per_mol": {"ωB97M-V": -82.9, "PBE0-D3(BJ)": -57.3, "r²SCAN-D4": -85.3, "LC-ωPBE-D3(BJ)": -85.6, "ωB97M-V in C-PCM": -125.3}, "energy_without_thermal_terms_by_ωB97M-V_kJ_per_mol": -169.5, "centre": "W6", "centre's_charge": 2.14, "centre's_neighbours": [{"atoms": "W6–O5", "group": "OH(W), which leaves", "length_ang": 2.311, "bond_order": 0.23, "charge": -0.84, "hydrogen_bonds_accepted": 0}, {"atoms": "W6–O7", "group": "O", "length_ang": 1.757, "bond_order": 1.54, "charge": -0.73, "hydrogen_bonds_accepted": 1, "angle_from_the_leaving_atom": 85}, {"atoms": "W6–O8", "group": "O", "length_ang": 1.732, "bond_order": 1.69, "charge": -0.7, "hydrogen_bonds_accepted": 0, "angle_from_the_leaving_atom": 171}, {"atoms": "W6–O9", "group": "OH", "length_ang": 1.968, "bond_order": 0.69, "charge": -0.81, "hydrogen_bonds_accepted": 1, "angle_from_the_leaving_atom": 84}, {"atoms": "W6–F10", "group": "F", "length_ang": 1.94, "bond_order": 0.58, "charge": -0.58, "hydrogen_bonds_accepted": 0, "angle_from_the_leaving_atom": 78}, {"atoms": "W6–F11", "group": "F", "length_ang": 2.037, "bond_order": 0.41, "charge": -0.63, "hydrogen_bonds_accepted": 1, "angle_from_the_leaving_atom": 76}]}, {"point": "saddle 5", "what": "Between the two ends of its descents, W6–O5 breaks.", "unstable_mode_per_cm": "56i", "that_mode_mostly_changes": ["O5–W6"], "free_energy_at_25_C_kJ_per_mol": {"ωB97M-V": -50.1, "PBE0-D3(BJ)": -33.6, "r²SCAN-D4": -58.6, "LC-ωPBE-D3(BJ)": -51.4, "ωB97M-V in C-PCM": -85.3}, "energy_without_thermal_terms_by_ωB97M-V_kJ_per_mol": -133.7, "centre": "W6", "centre's_charge": 2.16, "centre's_neighbours": [{"atoms": "W6–O5", "group": "OH(W), which leaves", "length_ang": 3.225, "bond_order": 0.03, "charge": -0.81, "hydrogen_bonds_accepted": 1}, {"atoms": "W6–O7", "group": "O", "length_ang": 1.756, "bond_order": 1.51, "charge": -0.76, "hydrogen_bonds_accepted": 1, "angle_from_the_leaving_atom": 74}, {"atoms": "W6–O8", "group": "O", "length_ang": 1.724, "bond_order": 1.71, "charge": -0.7, "hydrogen_bonds_accepted": 0, "angle_from_the_leaving_atom": 177}, {"atoms": "W6–O9", "group": "OH", "length_ang": 1.895, "bond_order": 0.88, "charge": -0.82, "hydrogen_bonds_accepted": 0, "angle_from_the_leaving_atom": 75}, {"atoms": "W6–F10", "group": "F", "length_ang": 1.976, "bond_order": 0.51, "charge": -0.58, "hydrogen_bonds_accepted": 1, "angle_from_the_leaving_atom": 80}, {"atoms": "W6–F11", "group": "F", "length_ang": 2.002, "bond_order": 0.47, "charge": -0.62, "hydrogen_bonds_accepted": 1, "angle_from_the_leaving_atom": 77}]}, "the products' complex"], "barrier_at_25_C_kJ_per_mol": {"ωB97M-V": 56.5, "PBE0-D3(BJ)": 49.6, "r²SCAN-D4": 51.5, "LC-ωPBE-D3(BJ)": 54.3, "ωB97M-V in C-PCM": 71.7}}, "net_reaction": {"about": "That bond's reaction with the neutral reagent, between separate molecules in the continuum with no explicit water, each at 1 mol/L but for water, which is pure. Against eight measured equilibria, ωB97M-V's net reactions are 28 kJ/mol (109%) too favourable for the four in which HF replaces a borate's OH, and 6 (47%) off on average for the rest. Against the NBS tables (Wagman et al., J. Phys. Chem. Ref. Data 11, Suppl. 2, 1982), ωB97M-V in SMD hydrates a lone HF 14 kJ/mol (43%) too weakly, and a water 4 kJ/mol (16%) too strongly, which by itself makes the side with HF too high.", "smiles": "F + [O]=[W](=[O])([OH])[O][W](=[O])(=[O])[OH] >> [O]=[W](=[O])([OH])[F] + [O]=[W](=[O])([OH])[OH]", "free_energy_at_25_C_kJ_per_mol": {"ωB97M-V": -12.1, "PBE0-D3(BJ)": -7.8, "r²SCAN-D4": -14.9, "LC-ωPBE-D3(BJ)": -10.4, "CCSD(T)": 1.3, "ωB97M-V in C-PCM": -11.5}, "energy_without_thermal_terms_by_ωB97M-V_kJ_per_mol": -3.3}, "starts_in_the_search": 9384, "doubts": ["Some of these results are doubtful; see the notes after them."], "series": ["MO₂(OH)–OMO₂OH, in which what changes is the element M", "WO₂(OH)–OWO₂OH with each etchant"], "structures_ang": {"the separate cluster": ["O -0.228 2.588 -0.839", "W -0.956 1.049 -1.123", "O -0.570 0.574 -2.736", "O -2.811 1.260 -0.918", "O -0.239 -0.227 0.076", "W 1.154 -0.671 1.278", "O 2.332 -1.953 0.576", "O 2.083 0.738 1.639", "O 0.449 -1.233 2.748", "H -3.438 0.774 -1.482", "H 2.223 -2.899 0.780"], "the reactants' complex": ["O -0.991 -2.005 1.918", "W -1.821 -0.383 1.489", "O -2.700 0.142 2.891", "O -2.950 -0.615 0.179", "O -0.583 0.894 1.025", "W 0.720 2.054 0.091", "O 0.429 3.527 0.953", "O 2.139 1.384 0.852", "O 1.491 2.879 -1.470", "F 1.576 -2.103 -0.643", "F -0.177 -3.461 -0.058", "N 2.022 -1.215 1.915", "O 0.715 0.280 -1.363", "O -1.243 2.460 -1.072", "O -1.861 0.133 -2.230", "H 1.120 -1.395 2.374", "H 1.796 2.273 -2.165", "H -0.723 -2.628 1.179", "H 1.056 -0.597 -1.045", "H 2.790 -1.556 2.501", "H 2.015 -1.694 0.990", "H 2.126 -0.198 1.727", "H -0.151 0.097 -1.799", "H 0.655 -2.836 -0.371", "H -1.589 1.691 -1.601", "H -1.151 3.195 -1.699", "H -2.387 -0.276 -1.506", "H -2.322 -0.047 -3.062"], "saddle 1": ["O -0.925 -2.123 -2.401", "W -0.840 -1.808 -0.698", "O 0.468 -2.827 -0.140", "O -2.319 -2.890 -0.076", "O 0.103 -0.126 -0.745", "W 0.921 1.405 -1.474", "O 0.100 1.531 -2.994", "O 2.543 0.950 -1.889", "O 0.980 3.269 -0.984", "F -0.855 1.560 1.844", "F -1.614 2.100 -0.250", "N 2.610 -1.281 0.947", "O -2.564 -0.278 -0.906", "O 1.579 1.401 0.823", "O -1.065 -1.063 1.508", "H 2.872 -1.587 1.891", "H 0.507 3.881 -1.571", "H -1.277 1.880 0.776", "H -3.358 -0.448 -0.373", "H 2.266 -0.300 0.975", "H 3.433 -1.335 0.337", "H 1.860 -1.901 0.573", "H -2.284 0.649 -0.699", "H -3.173 -2.833 -0.533", "H 2.161 2.136 1.075", "H 0.759 1.491 1.375", "H -1.884 -1.363 1.931", "H -1.004 -0.089 1.677"], "intermediate 1": ["O -2.450 0.461 -0.123", "W -1.329 0.181 -1.432", "O -1.768 1.787 -2.417", "O -2.104 -1.024 -2.408", "O -0.042 -0.945 -0.525", "W 0.937 -1.831 0.812", "O -0.362 -2.412 1.830", "O 1.443 -3.259 -0.033", "O 0.664 0.249 1.836", "F 2.289 -1.841 2.208", "F 2.295 1.323 -1.547", "N -2.317 -0.506 2.500", "O 0.116 1.742 -0.348", "O 0.470 0.156 -2.885", "O 2.670 -0.672 -0.068", "H -2.460 -0.066 1.566", "H 1.424 0.574 2.344", "H -0.207 2.656 -0.377", "H -1.964 0.193 3.161", "H 0.336 0.543 -3.764", "H -1.504 1.880 -3.345", "H -3.202 -0.889 2.849", "H 1.026 1.730 -0.789", "H 0.457 0.945 1.162", "H 3.380 -0.459 0.557", "H 1.275 0.611 -2.488", "H 2.536 0.143 -0.659", "H -1.611 -1.267 2.386"], "saddle 2": ["O -1.938 1.801 0.462", "W -1.305 0.805 -0.812", "O -2.887 0.767 -1.898", "O -2.192 -1.049 0.025", "O 0.180 0.035 0.071", "W 2.044 -0.453 -0.089", "O 2.033 -1.804 1.004", "O 1.833 -1.176 -1.692", "O 2.390 1.057 1.205", "F 3.962 -0.282 -0.396", "F 2.026 1.549 -1.439", "N 0.115 1.749 2.607", "O -0.691 -0.766 -2.437", "O -0.269 1.932 -1.759", "O -0.577 -3.009 0.696", "H -0.662 1.851 1.930", "H 2.760 1.883 0.857", "H -0.848 -3.474 1.502", "H -1.573 -1.802 0.291", "H -1.182 -1.602 -2.401", "H -2.955 0.195 -2.679", "H -0.109 0.992 3.262", "H -2.945 -1.435 -0.450", "H 0.266 -1.008 -2.309", "H 0.328 -2.681 0.879", "H 0.959 1.791 -1.651", "H 0.231 2.622 3.133", "H 1.004 1.512 2.087"], "intermediate 2": ["O -2.399 0.742 -0.804", "W -0.823 0.548 -1.527", "O -0.954 1.983 -2.814", "O -0.982 -0.866 -2.545", "O 0.084 -0.328 -0.087", "W 1.158 -1.670 0.715", "O -0.148 -2.449 1.587", "O 1.937 -0.714 1.951", "O 0.401 -2.869 -1.171", "F 2.316 -3.224 0.739", "F 2.507 -1.137 -0.763", "N -2.052 -0.187 1.990", "O 0.005 2.295 -0.255", "O 1.387 0.691 -2.247", "O 0.229 1.533 2.327", "H -1.341 0.510 2.288", "H -0.118 -2.291 -1.780", "H 0.090 2.089 0.716", "H -2.829 -0.225 2.657", "H 1.801 1.553 -2.079", "H -0.232 2.133 -3.444", "H -2.395 0.082 1.052", "H -0.482 3.131 -0.330", "H 1.105 -3.254 -1.718", "H 0.462 2.165 3.024", "H 1.929 0.025 -1.746", "H 0.927 0.843 2.340", "H -1.585 -1.109 1.928"], "saddle 3": ["O -0.471 0.057 1.303", "W -1.118 0.961 -0.318", "O -1.037 2.673 1.246", "O -2.835 0.873 -0.080", "O -0.750 -0.389 -1.366", "W 1.791 -2.409 -0.591", "O 2.418 -0.769 -0.518", "O 3.101 -3.418 -0.093", "O 0.688 -2.277 0.944", "F 1.885 -2.361 -2.537", "F 0.422 -3.791 -1.142", "N -2.124 -2.792 -0.904", "O 1.591 3.072 1.749", "O 1.109 1.538 -0.476", "O -1.182 2.460 -1.543", "H 1.996 3.953 1.703", "H -2.854 -3.086 -1.562", "H -0.494 0.512 2.158", "H -1.450 3.489 0.920", "H -1.299 -3.418 -0.970", "H -2.498 -2.806 0.051", "H -0.120 2.924 1.530", "H 0.264 -1.394 1.151", "H 1.970 2.650 2.536", "H 1.445 2.078 0.276", "H 1.658 0.706 -0.498", "H -0.321 2.799 -1.836", "H -1.785 -1.833 -1.133"], "the products' complex": ["O -0.159 -3.764 0.414", "W -0.641 -2.159 -0.042", "O 0.381 -2.374 -2.132", "O -1.421 -1.517 1.384", "O -2.136 -2.720 -1.151", "W 0.135 2.435 1.558", "O 1.085 0.753 1.898", "O 1.464 3.542 1.473", "O -0.142 1.999 -0.132", "F -0.076 2.410 3.542", "F -1.274 3.760 1.680", "N 1.907 0.733 -1.688", "O -1.292 -0.188 -1.115", "O 1.035 -1.199 0.110", "O -1.791 1.113 1.900", "H 1.311 0.550 2.819", "H 2.885 1.009 -1.554", "H -2.128 1.161 2.809", "H 0.065 -3.120 -2.668", "H 1.350 -2.439 -2.117", "H -2.651 -2.027 -1.593", "H 1.690 -0.133 -1.140", "H -0.910 0.649 -0.731", "H -1.077 -0.164 -2.061", "H 1.057 -0.506 0.831", "H 1.276 1.469 -1.321", "H -1.669 0.146 1.712", "H 1.727 0.581 -2.686"], "saddle 4": ["O -0.110 1.992 -2.281", "W -0.960 0.926 -1.157", "O -1.684 -0.416 -2.053", "O -2.253 1.817 -0.370", "O 0.212 0.283 0.223", "W 2.062 -0.861 0.054", "O 3.153 -2.202 -0.035", "O 3.097 0.518 -0.167", "O 0.480 -2.459 0.395", "F 1.924 -0.748 1.965", "F 1.411 -0.947 -1.758", "N 2.318 3.000 -1.304", "O -2.144 -2.231 -0.058", "O -0.751 0.383 2.438", "O -3.153 -0.198 1.576", "H 2.186 3.751 -0.617", "H 0.728 -3.363 0.148", "H -2.600 -3.063 -0.260", "H 2.960 3.321 -2.036", "H -0.218 0.338 1.316", "H -1.710 0.123 2.246", "H 1.397 2.733 -1.722", "H -2.125 -1.710 -0.896", "H -0.503 -2.368 0.233", "H -2.918 -0.991 1.039", "H -0.370 -0.320 2.989", "H -3.139 0.532 0.925", "H 2.709 2.158 -0.833"], "intermediate 3": ["O 0.904 0.633 2.187", "W -0.385 1.392 1.281", "O -0.083 3.265 1.632", "O -1.768 1.206 2.306", "O -0.710 -0.153 0.062", "W -0.590 -0.825 -2.146", "O -1.298 0.746 -2.492", "O -0.526 -1.594 -3.697", "O 1.236 -0.097 -2.056", "F -2.215 -1.696 -1.545", "F 0.269 -2.357 -1.115", "N 1.976 -1.714 0.972", "O -1.339 -2.210 1.649", "O -1.671 2.293 -0.383", "O 1.175 1.872 -0.342", "H -1.872 -2.883 1.197", "H 1.960 -0.735 -1.950", "H 1.296 1.133 -1.011", "H 1.329 -1.999 0.208", "H 1.606 -0.863 1.446", "H -0.963 -0.943 0.622", "H 2.900 -1.506 0.578", "H 0.698 3.709 1.266", "H -1.909 -1.886 2.365", "H -1.488 3.226 -0.575", "H -1.586 1.796 -1.246", "H 0.986 2.668 -0.865", "H 2.068 -2.475 1.653"], "saddle 5": ["O 0.070 -0.576 2.491", "W -0.032 0.993 1.716", "O 1.044 2.084 2.896", "O -1.577 1.604 2.222", "O -0.477 0.383 -0.059", "W 0.497 -2.598 -0.813", "O 1.941 -1.704 -0.364", "O 1.024 -4.208 -1.135", "O -0.233 -2.738 0.931", "F 0.570 -1.760 -2.601", "F -1.419 -2.602 -1.393", "N -3.023 -0.543 -0.486", "O 0.762 0.968 -2.347", "O 2.107 0.611 0.894", "O 0.326 2.935 0.439", "H 1.684 1.237 -2.216", "H -2.758 -1.451 -0.904", "H 1.040 3.510 0.761", "H 2.006 1.982 2.830", "H -3.615 -0.012 -1.133", "H 0.016 0.639 -0.888", "H -2.122 -0.037 -0.300", "H -0.121 -1.973 1.558", "H 0.811 0.035 -2.639", "H 2.114 -0.242 0.373", "H 2.445 1.298 0.298", "H 0.450 2.860 -0.522", "H -3.530 -0.697 0.392"]}, "notes_on_the_results": {"doubts": ["For saddle 3: the surface is so flat that the vibrations don't confirm it as a saddle."]}, "run_times": ["search by a learned potential (OrbMol-v2) plus a model of solvation (28 atoms): 648 s on 32 vCPUs (AMD EPYC).", "convergence of saddles, with the descents to their ends, by B3LYP-D4 in C-PCM water, in PySCF, 11 runs (28 atoms): 655 to 1,978 s each on 16 vCPUs (AMD EPYC, Intel Xeon).", "relaxation of the lowest candidates by B3LYP-D4 in C-PCM water, in PySCF, 12 runs (28 atoms): 165 to 1,492 s each on 16 vCPUs (AMD EPYC, Intel Xeon).", "search by a learned potential (OrbMol-v2) plus a model of solvation, 5 runs (11 to 28 atoms): 97 to 2,649 s each on 16 vCPUs (AMD EPYC, Intel Xeon).", "vibrations by B3LYP-D4 in C-PCM water, in PySCF, 11 runs (28 atoms): 745 to 1,588 s each on 32 vCPUs (AMD EPYC, Intel Xeon).", "def2-TZVPD single points in PySCF, in four functionals in SMD water, and in ωB97M-V also in C-PCM and a vacuum, 21 runs (28 atoms): 981 to 1,559 s each on 8 vCPUs (AMD EPYC, Intel Xeon).", "relaxation of the lowest candidates by B3LYP-D4 in C-PCM water, in PySCF (11 atoms): 675 s on 8 vCPUs (Intel Xeon).", "vibrations by B3LYP-D4 in C-PCM water, in PySCF, 3 runs (11 to 17 atoms): 156 to 161 s each on 16 vCPUs (AMD EPYC).", "relaxation of the lowest candidates by B3LYP-D4 in C-PCM water, in PySCF, 6 runs (2 to 17 atoms): 12 to 290 s each on 4 vCPUs (AMD EPYC).", "def2-TZVPD single points in PySCF, in four functionals in SMD water, and in ωB97M-V also in C-PCM and a vacuum, 6 runs (2 to 17 atoms): 11 to 511 s each on 4 vCPUs (AMD EPYC).", "search by a learned potential (OrbMol-v2) plus a model of solvation, 3 runs (2 to 7 atoms): 11 to 144 s each on 4 vCPUs (AMD EPYC).", "vibrations by B3LYP-D4 in C-PCM water, in PySCF, 3 runs (2 to 7 atoms): 7 to 67 s each on 4 vCPUs (AMD EPYC)."]}